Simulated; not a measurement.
{"material": "amorphous SiO₂/largely crystalline HfO₂ with an oxide layer of 50% Mg and 50% Sr", "family": "dipole layers between amorphous silica and largely crystalline hafnia", "design": {"dopant": "Mg", "codopant": "Sr", "share": 50}, "added_cations_1e14_per_cm2": {"Mg": 3.63, "Sr": 3.63}, "method": "Learned potentials made this structure. NEP89 quenched the two films, and PET-MAD relaxed them, and then, with every mass set to 25 u, melted the middle of the stack at 5000 K, held it at 3200 K for 4.5 ps, cooled it to 1400 K in 9 ps and then to 100 K, and relaxed it. r²SCAN at 500 eV (PAW, Γ point, dipole correction) then relaxed it for up to 12 steps, towards 0.12 eV/Å. Atoms tagged 0 stayed where the potentials put them, and those tagged 2 moved as one body. The undoped stacks' and crystalline oxides' values were calculated beforehand in the DFT code, with the same PAW files. A threshold shift is the vacuum step of a blank, which is the same stack with a layer of HfO₂, less this stack's.", "check_against_measurements": "This method missed its check: for six elements, differences between mean shifts were 0.32 V off, where 0.25 was allowed and predicting no change gives 0.44. That supports a large change's direction, and not its size. The other quantities are unchecked. Measured with Sr alone, in other stacks: the most negative of five caps of unknown dose (Kirsch et al., Applied Physics Letters, 2008), whose shifts were 0.25 to 0.6 V in size (Sivasubramani et al., VLSI Symposium 2007).", "limits": "There is no silicon channel, gate metal or fixed charge, and the layer was put at the interface by hand. The potentials have no explicit long-range electrostatics. PET-MAD's energies favour large dipoles more than r²SCAN's do, so it probably exaggerates differences between layers. The slab's free faces can set its gap. The melt's height is fixed by an assumed volume for each oxide, which the added thickness mostly repeats.", "note": "This is one small glass. Its step scatters from glass to glass by 0.6 to 1.2 V, depending on the layer, so only the mean of many is a prediction. A state's shares are as the DFT code divides it among the atoms, and another division would give other shares.", "zero_of_the_shifts": "The blank only adds HfO₂ to HfO₂, which should shift nothing, yet its vacuum step lies 0.26 ± 0.05 V from that of the stack with no layer, for an unknown cause. So the zero of these shifts is unsure by about that much, and those from the blank were mostly more negative than the measured ones.", "threshold_shift_of_all_cells_V": {"mean": -0.717, "standard_error": 0.08, "cells": 128, "mean_from_the_stack_with_no_layer": -0.452}, "r2SCAN": {"vacuum_step_hafnia_less_silica_eV": -1.835, "slab_gap_eV": 3.679, "highest_filled_state_shares": {"Si": 0.03, "O": 0.95, "Hf": 0.0, "Sr": 0.01, "Mg": 0.01}, "lowest_empty_state_shares": {"Si": 0.0, "O": 0.45, "Hf": 0.51, "Sr": 0.01, "Mg": 0.02}, "threshold_shift_V": 0.439, "largest_force_left_eV_per_angstrom": 0.09, "dopants": {"Mg": {"effective_coordination_number": 4.1, "oxygen_bond_angstrom": 2.002, "share_of_its_oxygens_on_Si": 0.43, "share_of_its_oxygens_on_Hf": 0.64}, "Sr": {"effective_coordination_number": 5.05, "oxygen_bond_angstrom": 2.523, "share_of_its_oxygens_on_Si": 0.68, "share_of_its_oxygens_on_Hf": 0.32}}, "Si_O_Si_bridges": 44, "oxygens_on_one_Si": 9, "O_O_bonds": 0}, "structure_from_the_learned_potentials": {"cell_angstrom": [10.5, 10.5, 28.0], "elements": "Si O O Si O O O O O O O O O O Si O O O O Si O Si O Si O O O Si O O Si O Si Si O O O O O Si O O Si Si Si Si Si O O O O O O Si Si O O O Si Si Si Si O O O O O O Si Si O O O O Hf O O Hf Hf O O Hf O O O O O Hf Hf O O Hf Hf O O Hf O O O O O Hf O O O Hf Hf Hf O O Hf O O O Hf O O O O O O O O Hf O Hf Hf Hf Hf O O O O O O O O Hf Hf Hf Hf O O O O Sr Mg Mg Mg O O O Sr O Sr O O Mg O Sr", "tags": "1001111100110100100000001010110110011001000101000001100100111100111110012212212222211111122211212111212122211212122211221122112121112212122211111111111111111111", "positions_angstrom": [[5.942, 5.971, 9.551], [6.033, 1.217, 6.112], [3.886, 8.082, 8.428], [5.8, 4.112, 11.634], [2.163, 4.184, 11.237], [10.399, 4.518, 12.805], [10.018, 0.773, 9.506], [6.267, 0.332, 12.218], [4.447, 2.524, 7.839], [1.002, 2.716, 5.076], [6.719, 4.821, 10.503], [7.991, 1.773, 10.697], [8.086, 0.843, 7.798], [1.39, 7.926, 9.527], [3.244, 1.565, 8.369], [6.092, 9.52, 7.644], [4.718, 6.456, 10.396], [9.304, 9.105, 7.847], [6.905, 5.936, 5.841], [1.547, 9.244, 5.679], [5.449, 5.414, 8.091], [9.769, 4.477, 8.308], [0.288, 3.91, 7.208], [2.596, 6.413, 5.802], [4.582, 8.903, 12.737], [10.462, 9.365, 5.4], [8.02, 9.625, 9.936], [6.982, 0.121, 6.815], [0.685, 8.843, 11.914], [4.557, 10.002, 15.231], [2.14, 1.703, 5.69], [0.006, 2.835, 10.969], [7.882, 8.063, 10.384], [4.805, 9.402, 8.616], [7.857, 9.764, 5.746], [8.926, 3.181, 8.791], [1.015, 6.292, 11.543], [8.753, 5.523, 7.618], [1.642, 5.239, 5.204], [3.649, 9.134, 14.12], [5.622, 3.816, 5.94], [9.032, 7.354, 5.783], [8.516, 5.862, 6.054], [7.402, 1.496, 12.159], [4.952, 2.414, 6.288], [3.14, 2.896, 11.155], [9.152, 8.893, 6.212], [4.192, 6.049, 5.783], [2.104, 0.169, 5.138], [2.278, 7.878, 5.097], [9.487, 4.816, 5.193], [2.745, 1.873, 9.899], [9.361, 7.482, 10.591], [5.515, 5.344, 6.455], [2.284, 7.912, 8.18], [5.173, 9.544, 10.195], [2.138, 6.531, 7.357], [2.01, 1.713, 7.326], [8.891, 10.336, 8.791], [0.464, 7.651, 10.865], [0.514, 4.596, 11.282], [9.376, 2.241, 9.999], [3.814, 0.082, 8.206], [1.738, 9.137, 7.283], [10.474, 5.005, 9.694], [3.031, 2.098, 12.544], [7.065, 7.156, 9.329], [4.627, 3.375, 10.799], [5.754, 9.373, 11.701], [0.465, 4.179, 5.618], [3.65, 2.209, 5.341], [6.954, 8.267, 11.73], [7.272, 10.104, 22.858], [2.024, 3.093, 22.875], [7.583, 8.355, 18.731], [2.025, 10.098, 22.863], [4.468, 6.59, 22.924], [2.258, 8.371, 18.746], [5.897, 3.094, 21.384], [9.712, 3.097, 22.921], [7.272, 3.101, 22.852], [0.652, 10.099, 21.392], [9.713, 6.601, 22.915], [0.928, 6.7, 19.179], [0.828, 4.895, 17.37], [8.64, 10.174, 18.965], [3.579, 5.035, 17.082], [4.895, 3.222, 17.257], [7.442, 4.739, 18.831], [2.024, 6.601, 22.874], [4.468, 3.088, 22.919], [0.654, 3.1, 21.401], [2.232, 4.85, 18.784], [0.961, 3.159, 19.336], [10.037, 4.848, 21.106], [4.964, 9.864, 17.279], [2.06, 8.346, 20.912], [0.925, 10.014, 19.258], [6.137, 10.007, 19.13], [4.482, 2.868, 15.298], [7.309, 8.348, 20.907], [10.24, 6.752, 17.334], [10.035, 8.35, 21.1], [7.84, 3.429, 14.923], [2.063, 4.851, 20.919], [8.567, 8.349, 22.489], [3.316, 1.341, 22.497], [7.387, 1.339, 18.665], [8.942, 8.381, 17.205], [7.31, 4.856, 20.903], [2.056, 1.344, 18.857], [4.467, 10.091, 22.922], [6.177, 6.598, 19.284], [9.713, 10.099, 22.915], [8.563, 1.348, 22.486], [7.307, 1.349, 20.9], [10.42, 3.123, 15.449], [6.145, 4.876, 17.231], [10.036, 1.352, 21.102], [4.78, 1.342, 21.1], [3.371, 10.346, 18.438], [8.588, 1.204, 13.199], [4.786, 4.845, 21.109], [3.316, 8.34, 22.497], [6.085, 3.091, 19.215], [4.842, 6.581, 17.727], [8.564, 4.848, 22.489], [10.044, 10.149, 17.379], [5.898, 10.094, 21.389], [0.749, 1.348, 17.417], [8.659, 6.31, 18.553], [0.967, 8.427, 17.145], [2.06, 1.353, 20.912], [4.784, 8.342, 21.106], [8.592, 3.163, 18.511], [7.274, 6.6, 22.868], [5.76, 1.332, 17.3], [0.654, 6.599, 21.397], [5.903, 6.595, 21.394], [3.319, 4.842, 22.502], [9.046, 1.745, 15.105], [6.199, 8.205, 17.241], [3.322, 2.924, 18.445], [3.438, 6.555, 19.159], [10.089, 10.444, 15.353], [1.062, 0.661, 11.881], [9.391, 4.624, 14.443], [10.354, 3.127, 17.577], [3.698, 1.331, 14.22], [3.697, 8.188, 17.271], [8.453, 1.1, 16.924], [10.202, 6.234, 15.394], [3.437, 6.486, 12.168], [2.503, 10.257, 13.832], [1.838, 4.692, 15.164], [2.996, 7.689, 14.39], [6.582, 2.886, 12.49], [6.044, 3.693, 14.294], [5.264, 4.91, 12.937], [0.581, 8.466, 14.361]]}, "structure_after_r2SCAN": {"cell_angstrom": [10.5, 10.5, 28.0], "elements": "Si O O Si O O O O O O O O O O Si O O O O Si O Si O Si O O O Si O O Si O Si Si O O O O O Si O O Si Si Si Si Si O O O O O O Si Si O O O Si Si Si Si O O O O O O Si Si O O O O Hf O O Hf Hf O O Hf O O O O O Hf Hf O O Hf Hf O O Hf O O O O O Hf O O O Hf Hf Hf O O Hf O O O Hf O O O O O O O O Hf O Hf Hf Hf Hf O O O O O O O O Hf Hf Hf Hf O O O O Sr Mg Mg Mg O O O Sr O Sr O O Mg O Sr", "tags": "1001111100110100100000001010110110011001000101000001100100111100111110012212212222211111122211212111212122211212122211221122112121112212122211111111111111111111", "positions_angstrom": [[5.948, 5.973, 9.532], [6.033, 1.217, 6.112], [3.886, 8.082, 8.428], [5.791, 4.089, 11.579], [2.135, 4.201, 11.144], [10.462, 4.429, 12.788], [10.015, 0.776, 9.484], [6.206, 0.288, 12.2], [4.447, 2.524, 7.839], [1.002, 2.716, 5.076], [6.722, 4.805, 10.464], [7.903, 1.742, 10.555], [8.086, 0.843, 7.798], [1.392, 7.876, 9.521], [3.244, 1.565, 8.369], [6.092, 9.52, 7.644], [4.746, 6.466, 10.397], [9.304, 9.105, 7.847], [6.905, 5.936, 5.841], [1.547, 9.244, 5.679], [5.449, 5.414, 8.091], [9.769, 4.477, 8.308], [0.288, 3.91, 7.208], [2.596, 6.413, 5.802], [4.553, 8.789, 12.647], [10.462, 9.365, 5.4], [8.035, 9.615, 9.938], [6.982, 0.121, 6.815], [0.557, 8.856, 11.809], [4.461, 9.888, 15.068], [2.14, 1.703, 5.69], [-0.068, 2.844, 10.923], [7.872, 8.048, 10.344], [4.805, 9.402, 8.616], [7.857, 9.764, 5.746], [8.9, 3.191, 8.748], [0.932, 6.286, 11.566], [8.753, 5.523, 7.618], [1.642, 5.239, 5.204], [3.55, 9.034, 13.963], [5.622, 3.816, 5.94], [9.032, 7.354, 5.783], [8.516, 5.862, 6.054], [7.349, 1.438, 12.025], [4.952, 2.414, 6.288], [3.094, 2.896, 11.111], [9.152, 8.893, 6.212], [4.192, 6.049, 5.783], [2.104, 0.169, 5.138], [2.278, 7.878, 5.097], [9.487, 4.816, 5.193], [2.715, 1.858, 9.884], [9.324, 7.406, 10.516], [5.515, 5.344, 6.455], [2.284, 7.912, 8.18], [5.186, 9.541, 10.178], [2.138, 6.531, 7.357], [2.01, 1.713, 7.326], [8.887, 10.333, 8.782], [0.413, 7.622, 10.81], [0.491, 4.575, 11.237], [9.327, 2.23, 9.94], [3.814, 0.082, 8.206], [1.738, 9.137, 7.283], [10.469, 5.014, 9.678], [2.921, 2.14, 12.514], [7.041, 7.172, 9.28], [4.584, 3.375, 10.775], [5.741, 9.31, 11.673], [0.465, 4.179, 5.618], [3.65, 2.209, 5.341], [6.969, 8.236, 11.709], [7.154, 9.863, 22.586], [1.906, 2.852, 22.603], [7.462, 8.109, 18.464], [1.906, 9.857, 22.591], [4.349, 6.349, 22.652], [2.139, 8.143, 18.479], [5.778, 2.852, 21.112], [9.593, 2.856, 22.649], [7.153, 2.86, 22.579], [0.533, 9.858, 21.119], [9.595, 6.359, 22.643], [0.807, 6.461, 18.924], [0.72, 4.669, 17.103], [8.512, 9.933, 18.732], [3.475, 4.793, 16.842], [4.792, 3.0, 17.051], [7.319, 4.513, 18.558], [1.906, 6.359, 22.602], [4.35, 2.847, 22.647], [0.535, 2.858, 21.128], [2.117, 4.613, 18.508], [0.836, 2.927, 19.071], [9.919, 4.607, 20.834], [4.852, 9.643, 17.082], [1.942, 8.105, 20.64], [0.788, 9.776, 18.99], [6.014, 9.762, 18.892], [4.456, 2.678, 15.101], [7.19, 8.107, 20.634], [10.124, 6.525, 17.103], [9.917, 8.108, 20.828], [7.779, 3.212, 14.808], [1.945, 4.61, 20.646], [8.448, 8.107, 22.216], [3.198, 1.1, 22.225], [7.275, 1.101, 18.412], [8.826, 8.154, 16.957], [7.192, 4.615, 20.63], [1.929, 1.109, 18.594], [4.349, 9.85, 22.65], [6.049, 6.352, 19.014], [9.595, 9.857, 22.642], [8.445, 1.107, 22.213], [7.189, 1.108, 20.628], [10.359, 2.879, 15.234], [6.046, 4.654, 16.94], [9.918, 1.11, 20.829], [4.662, 1.1, 20.828], [3.24, 10.106, 18.219], [8.6, 1.105, 12.974], [4.667, 4.603, 20.837], [3.198, 8.099, 22.225], [5.96, 2.882, 18.954], [4.713, 6.354, 17.46], [8.445, 4.607, 22.217], [9.922, 9.91, 17.147], [5.78, 9.853, 21.117], [0.621, 1.119, 17.163], [8.533, 6.083, 18.305], [0.854, 8.185, 16.884], [1.942, 1.112, 20.64], [4.666, 8.101, 20.834], [8.468, 2.933, 18.258], [7.155, 6.358, 22.596], [5.646, 1.1, 17.089], [0.536, 6.358, 21.125], [5.784, 6.353, 21.122], [3.201, 4.6, 22.23], [8.986, 1.52, 14.911], [6.086, 7.983, 16.98], [3.186, 2.676, 18.179], [3.316, 6.323, 18.893], [9.999, 10.214, 15.119], [0.94, 0.652, 11.872], [9.272, 4.424, 14.296], [10.248, 2.914, 17.344], [3.73, 1.191, 14.02], [3.586, 7.972, 17.03], [8.336, 0.84, 16.694], [10.04, 6.025, 15.191], [3.392, 6.387, 12.103], [2.458, 10.182, 13.626], [1.701, 4.396, 14.822], [2.884, 7.602, 14.227], [6.559, 2.834, 12.392], [5.999, 3.612, 14.227], [5.275, 4.876, 12.895], [0.451, 8.221, 14.151]]}, "run_times": ["melt and quench of 2 cells with the learned potential PET-MAD, 64 runs (160 atoms): 1,977 to 6,755 s each on 4 vCPUs (AMD EPYC, Intel Xeon).", "r²SCAN relaxation, 128 runs (160 atoms): 87 to 1,146 s each on 16 vCPUs (AMD EPYC, Intel Xeon).", "HSE06 single point, 4 runs (160 atoms): 406 to 487 s each on 16 vCPUs (AMD EPYC)."]}